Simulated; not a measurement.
{"formula": "K3FeO3", "space_group": "C2/m", "property": "surface energy and band edges", "of": {"face": "(0 0 1)", "termination": "half a plane of K, with K at 0.92 Å beneath it as cut"}, "method": {"name": "r²SCAN+U (U = 2.5 eV on Fe) on a slab, with HSE06 for the band edges that are marked so", "program": "dft", "known_error": "Magnets with a gap are untested, and on ten faces of other crystals ionisation energies were on average 0.8 eV too low in r²SCAN and 0.4 eV off in HSE06, and up to 1.7 and 1.1 too low. No slab in those tests had a U."}, "notes": ["The slab was started in the crystal's magnetic order, and no other was tried at the face.", "The moments are sizes, for each element's outermost atoms, however deep those lie. Each is within a sphere whose radius is about 0.4 of its atom's shortest bond, so a change in that bond at the face changes the value by that alone.", "The cut leaves half of one plane on each side, and a face that ends in a whole plane can have very different values.", "The cut breaks 25.3 K–O (2.69 to 2.99 Å) bonds per nm², for the two new faces together.", "With a U, the d or f electrons at a face may have several states, and no other was sought.", "The slab is bare and stoichiometric. A learned potential (PET-OMat) chose its cut and starting positions, from which r²SCAN+U relaxed it, with its middle held. A reconstruction may have been missed.", "The remaining notes are on the crystal's structure and ground state.", "A real form can lie above another if it is made at high pressure or temperature. DFT can also misrank two forms, as r²SCAN puts rutile above anatase, and hcp Co above bcc.", "In our tests on oxides, the gap in r²SCAN with a U missed measured ones by 0.5 eV on average, and was about as often too wide as too narrow.", "r²SCAN+U can choose the wrong magnetic order, or give one to a crystal that really has none."], "caution": "Some of these results are doubtful; see the notes after them.", "values": {"surface_energy_J_per_m2": 0.53, "ionisation_energy_eV": 1.72, "electron_affinity_eV": -0.98, "ionisation_energy_hse06_eV": 2.35, "electron_affinity_hse06_eV": -1.3, "tensile_surface_stress_averaged_over_directions_N_per_m": 0.1, "outer_atoms_move_out_from_slab_middle_A": {"K": -0.4}, "moment_within_spheres_of_topmost_atoms_μB": {"Fe": 3.65}, "their_moment_within_spheres_in_the_crystal_μB": {"Fe": 3.65}}, "structure": {"cell": {"a": 7.137, "b": 11.074, "c": 6.473, "beta": 102.05}, "sites": [["K", "4g", 0, 0.1885, 0], ["K", "4h", 0, 0.2606, 0.5], ["K", "4i", 0.3736, 0, 0.1457], ["Fe", "4i", 0.1702, 0, 0.6436], ["O", "4i", 0.0978, 0, 0.3353], ["O", "8j", 0.2057, 0.3624, 0.2344]], "relaxed_in": "r²SCAN+U (U = 2.5 eV on Fe)", "starting_structure": "a measured one from the Crystallography Open Database", "slab": {"atoms": 42, "thickness_A": 19.0, "surface_cell": {"a": 6.59, "b": 6.59, "gamma": 114.4}}}, "ground_state": {"method": "r²SCAN+U", "program": "dft", "energy_above_hull_meV_per_atom": 10, "magnetic_order": "antiferromagnetic"}, "notes_on_the_results": {"notes": ["The ionisation energy lies outside the usual range, so it may be wrong.", "The slab's lowest empty level lies 1.4 eV below the crystal's conduction band. It isn't counted as a state of the face, since it is bound by under 0.7 eV, if at all, and so probably spreads into the vacuum.", "The remaining notes are on the crystal's structure and ground state.", "The crystal lies 10 meV per atom above another structure of this formula, one built by analogy in space group Cmc2_1."]}, "run_times": {"this_property": ["The learned potential PET-OMat, first guess at the structure, which DFT may not use (14 atoms): 13 s on 4 vCPUs (AMD EPYC).", "The learned potential PET-OMat, screening and relaxations of candidate slabs, 3 runs (at most 96 atoms): from 67 s (1 face) to 9.7 min (15 faces) on 16 vCPUs (AMD EPYC), summing to 12 min.", "r²SCAN+U relaxation in a fixed cell, 6 runs (spin-polarised, cell with vacuum): from 37 s (28 atoms, 9 k-points, 5 steps) to 2.1 min (70 atoms, 6 k-points, 4 steps) on 16 vCPUs (AMD EPYC), summing to 6.4 min.", "r²SCAN+U single point, 8 runs (spin-polarised): from 18 s (14 atoms, 80 k-points) to 66 s (42 atoms, 16 k-points, cell with vacuum) on 16 vCPUs (AMD EPYC), summing to 5.7 min.", "r²SCAN+U single point, 4 runs (spin-polarised): from 31 s (14 atoms, 4×4×4 k-mesh) to 48 s (14 atoms, 72 k-points) on 4 vCPUs (AMD EPYC), summing to 2.5 min.", "r²SCAN+U single point with band energies, 3 runs (bands at 20 k-points, spin-polarised, cell with vacuum): from 1.9 min (42 atoms, 16 k-points) to 3.4 min (70 atoms, 12 k-points) on 16 vCPUs (AMD EPYC), summing to 7.3 min.", "r²SCAN+U single point with band energies (14 atoms, 30 k-points, bands at 1 k-point, spin-polarised): 21 s on 4 vCPUs (AMD EPYC).", "HSE06 single point, 4 runs (spin-polarised): from 22 s (14 atoms, 30 k-points) to 89 s (42 atoms, 4 k-points, cell with vacuum) on 16 vCPUs (AMD EPYC), summing to 3.2 min.", "Together these used 9.5 vCPU-hours.", "These runs were for 3 cuts of its faces together."]}}